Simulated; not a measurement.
{"formula": "Y2PtAg", "space_group": "Pmc2_1", "property": "relaxed structure and formation energy", "method": {"name": "r²SCAN", "program": "our DFT code", "known_error": "On alloys and other crystals with few anions or none in our tests, it missed measured formation enthalpies by 0.05 eV per atom and volumes by 1.5% on average. Its competing phases and elements may have used any of our builds. Put on one zero, their energies agreed within 0.13 meV per atom in nine of ten, but about one magnetic run in fifty ended in another state."}, "notes": ["A learned potential took the relaxation's first steps, and DFT finished it. No distortion of lower symmetry was looked for, except any that an order of spins or orbitals brings, so the crystal may be unstable against one.", "The values with spin–orbit coupling rest on a further run, with no atom moved. All the others leave it out. In our tests on six compounds, our DFT code and VASP differed by 0.01 eV per atom on average in the coupling's effect on the formation energy.", "The hull is built from a list of measured and predicted phases of these elements, in the same method. Most of those were relaxed by a learned potential and then loosely by DFT, which in a few left the potential's cell as it was.", "In our tests the cohesive energies of 22 transition metals missed by 0.4 eV per atom on average, and a compound carries its elements' errors in proportion.", "The states at the Fermi level are averaged over about 0.1 eV.", "A label such as Y1 counts that element's sites, in the structure's order.", "The formation energy is relative to hcp Y (ferromagnetic in r²SCAN, unlike the real metal; the moments lower that metal by about 40 meV per Y atom), fcc Pt and fcc Ag."], "structure": {"cell": {"a": 4.64, "b": 5.613, "c": 7.125}, "sites": [["Y", "2a", 0, 0.1216, 0], ["Y", "2b", 0.5, 0.4079, 0.3708], ["Pt", "2a", 0, 0.3905, 0.6443], ["Ag", "2b", 0.5, 0.0917, 0.718]], "relaxed_in": "r²SCAN", "before_relaxation": {"source": "a calculated one, made by putting other elements into a structure from the Materials Project or the Crystallography Open Database and relaxing it with the learned potential PET-OMat", "space_group": "Pmc2_1", "cell": {"a": 4.662, "b": 5.664, "c": 7.113}, "sites": [["Y", "2a", 0, 0.1258, 0], ["Y", "2b", 0.5, 0.4067, 0.3638], ["Pt", "2a", 0, 0.3895, 0.6399], ["Ag", "2b", 0.5, 0.0908, 0.7149]]}}, "values": {"formation_energy_eV_per_atom": -0.84, "energy_above_hull_meV_per_atom": 11, "cohesive_energy_eV_per_atom": 5.04, "band_gap_eV": 0.0, "states_at_fermi_level_per_eV_per_atom": 0.59, "unenhanced_sommerfeld_coefficient_mJ_per_K2_per_mol_of_atoms": 1.4, "density_g_per_cm3": 8.6, "volume_Å3_per_atom": 23.2, "magnetic_order": "none", "formation_energy_with_spin_orbit_eV_per_atom": -0.829, "band_gap_with_spin_orbit_eV": 0.0, "states_at_fermi_level_with_spin_orbit_per_eV_per_atom": 0.59, "dimensions_of_bonding": 3, "is_polar": true, "nearest_neighbours_Å": {"Pt–Ag": 2.91, "Y–Pt": 2.93, "Y–Ag": 3.01}, "neighbours": {"Y1": "3 Pt (1 at 2.93, 1 at 2.95 and 1 at 3.05 Å), 4 Ag (2 at 3.04 and 2 at 3.07 Å) and 2 Y at 3.63 Å", "Y2": "3 Ag (2 at 3.01 and 1 at 3.04 Å), 4 Pt (2 at 3.03 and 2 at 3.04 Å) and 4 Y (2 at 3.63 and 2 at 3.71 Å)", "Pt": "2 Ag at 2.91 Å and 7 Y at 2.93 to 3.05 Å", "Ag": "2 Pt at 2.91 Å and 7 Y (2 at 3.01, 3 at 3.04 and 2 at 3.07 Å)"}, "shortest_distances_of_other_pairs_Å": {"Ag–Ag": 3.71, "Pt–Pt": 3.77}, "lowest_mixture_of_other_formulas": [{"formula": "Y4Pt3Ag", "space_group": "Pm", "share_of_atoms": 0.667, "formation_energy_eV_per_atom": -1.104, "structure_is_by_analogy": true}, {"formula": "YAg", "space_group": "Pm-3m", "share_of_atoms": 0.333, "formation_energy_eV_per_atom": -0.323, "structure_is_from": "the Materials Project"}], "energy_above_that_mixture_meV_per_atom": 4}, "notes_on_the_results": {"notes": ["The crystal lies 11 meV per atom above another structure of this formula, one built by analogy with a form of Nd₂PtAg, in space group P2_1/m. That structure has a formation energy of −0.851 eV per atom and 23.2 Å³ per atom, and is listed with 8 atoms in its primitive cell. On its own mesh of k-points, that structure's gap is zero in r²SCAN.", "No lower state came from starting with parallel or opposed spins."]}, "run_times": {"relaxation_and_ground_state": ["Our DFT code, r²SCAN single point, 12 runs: from 12 s (8 atoms, 180 k-points, spin-polarised, light settings) to 86 s (16 atoms, 96 k-points, spin-polarised, light settings) on 4 vCPUs, summing to 5.9 min.", "Our DFT code, r²SCAN relaxation (8 atoms, 200 k-points, 5 steps): 23 s on 4 vCPUs (AMD EPYC 9R45).", "Our DFT code, r²SCAN single point with band energies (8 atoms, 240 k-points, bands at 220 k-points): 11 s on 16 vCPUs (Intel Xeon Platinum 8488C).", "Our DFT code, r²SCAN single point with density of states (8 atoms, 96 k-points, 768-point k-mesh for the density of states): 45 s on 4 vCPUs (Intel Xeon Platinum 8488C).", "Our DFT code, r²SCAN+SOC single point with density of states (8 atoms, 96 k-points, 768-point k-mesh for the density of states): 21 s on 16 vCPUs (AMD EPYC).", "Together these used 37 vCPU-minutes."]}}